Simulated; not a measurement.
{"title": "Diffusion of Zn through MoP, by P vacancies", "series": ["Guests in MoP, on the P site", "Zn in conducting borides, oxides and phosphides, on a non-metal's site"], "method": "Plane-wave PAW DFT in our DFT code, in a neutral periodic cell of the ideal crystal, of fixed size, at 0 K, with no zero-point energy or spin–orbit coupling. The learned potential PET-OMat-S 1.0 proposed starting structures, and gives none of the values. r²SCAN relaxed them with quicker settings: a 2×2×2 k-mesh, a smearing of 0.2 eV, coarser grids, larger cores for a host's late metals, and plane waves that fade out around 390 eV. r²SCAN's energies are single points at those structures, on a 5×5×5 mesh (interpolated from a coarser one) with that cutoff at 450 eV and a search for lower electronic and magnetic states, and are extrapolated from a smearing of 0.1 eV to none. PBEsol, RPBE and optB86b-vdW gave single points on the coarse mesh, with spin only where r²SCAN has moments and with those structures stretched to each one's own lattice, and take r²SCAN's correction for the mesh.", "search": "The potential found 19 forms and tried 76 paths between them. r²SCAN then made 15 relaxations, screened the saddles that could matter by single points, and made 6 climbing-image elastic bands, from bent starts. No saddle's vibrations were calculated. The search allows one vacancy, within 5.8 Å of the guest, and at most one host atom on a wrong site, so it leaves out clusters of vacancies. This is diffusion through the perfect lattice, while in a real film grain boundaries are often much faster.", "definitions": "The migration barrier is the highest saddle of the lowest path found on which the guest can travel without end, over the defect's lowest form. The pair has to travel as a whole, so the vacancy must also get round the guest, or leave it and come back. A binding energy is positive where the two attract. The activation energies are the highest saddle over the lone guest on its site, with and without the cost of making the vacancy, and hold at low temperature while few guests are paired. But where a vacancy costs less than the binding energy, most guests on these sites are paired in equilibrium, so the one with equilibrium vacancies counts from the pair, and equals the migration barrier. Clusters aren't allowed for. A guest that prefers another sort of site has to pay that difference too. A removed host atom goes to a reservoir at either of two limits. Each is where the host meets that pure element (body-centred cubic Mo; black P) or, if that comes first, where the other element's vacancies cost nothing. Each method has its own limits, which are named as in r²SCAN. These are outer bounds, which ignore antisites, the host's other compounds and any that the guest would form. A relaxation volume is by how much the defect would swell the crystal at a fixed shape (which the bulk modulus also assumes), and directions are on the conventional cell's three axes.", "known_errors": "Against measurements, the main method's activation energies with equilibrium vacancies, taken at a pure element's chemical potential or midway between the two and not at these records' narrower limits, were 51% off on average (2.25 eV, and at worst 101% too high, for Mo in MoSi₂) for 10 cases in TiC, ZrC, NbC, NiAl, MoSi₂, TiSi₂, CoSi₂ and TiN, and 9 were too high. That misses our mark for the values. The other functionals erred alike. The cell's size and the search's limits explain a part. The rest, which wasn't tested, is probably that real samples are off stoichiometry, and diffuse by clusters of defects or along boundaries. So diffusion in a real film may be many decades faster. The barrier wasn't checked apart from the other terms. In tests, a final mesh 1.6 times as dense moved 9 barriers by 0.01 eV on average (0.4% of their size, and 0.03 eV at most), and 21 vacancies' formation energies by 0.03 eV on average (1.4% of their size, and 0.13 eV at most). Cells of twice the size moved 14 barriers by 0.09 eV on average (3.0% of their size, and 0.39 eV at most), and 12 vacancies' formation energies by 0.07 eV on average (2.3% of their size, and 0.29 eV at most). VASP in our DFT code's place moved 7 barriers by 0.01 eV on average (0.3% of their size, and 0.02 eV at most), and 4 vacancies' formation energies by 0.01 eV on average (0.3% of their size, and 0.02 eV at most). The search can miss a lower path or form. Of 53 routes that a test searched again, twice as hard and with other potentials, 4 ended with a saddle or a resting form over 0.1 eV lower, and 2 with one that much higher, by up to 23% of the barrier. Binding energies are less sure in proportion. The denser mesh moved 7 of them by 0.03 eV on average (9% of their size, and 0.06 eV at most), and the larger cells moved 10 by 0.04 eV (10%, and 0.14 eV at most).", "host": {"name": "MoP", "structure": "WC type", "space_group": "P-6m2 (187)", "r²SCAN lattice constants, Å": [3.236, 3.236, 3.181], "r²SCAN bulk modulus, GPa": 233, "supercell": "128 sites, at least 12.73 Å from their images", "formation energy, eV per atom": {"r²SCAN": -0.71, "PBEsol": -0.76, "RPBE": -0.63, "optB86b-vdW": -0.69}, "r²SCAN mean Bader charges, e": {"Mo": 0.81, "P": -0.81}, "r²SCAN chemical potentials, in eV from the pure elements'": {"Mo-rich": {"Mo": 0.0, "P": -1.41}, "P-rich": {"Mo": -1.41, "P": 0.0}}}, "values": {"migration barrier, eV": {"r²SCAN": 1.95, "PBEsol": 1.93, "RPBE": 1.82, "optB86b-vdW": 1.92}, "vacancy's formation energy, eV": {"against pure P": {"r²SCAN": 3.21, "PBEsol": 3.21, "RPBE": 2.8, "optB86b-vdW": 3.13}, "Mo-rich": {"r²SCAN": 1.79, "PBEsol": 1.69, "RPBE": 1.54, "optB86b-vdW": 1.76}, "P-rich": {"r²SCAN": 3.21, "PBEsol": 3.21, "RPBE": 2.8, "optB86b-vdW": 3.13}}, "activation energy with equilibrium vacancies, eV": {"Mo-rich": {"r²SCAN": 3.75, "PBEsol": 3.63, "RPBE": 3.37, "optB86b-vdW": 3.69}, "P-rich": {"r²SCAN": 5.17, "PBEsol": 5.16, "RPBE": 4.62, "optB86b-vdW": 5.06}}, "binding energy of the lowest pair, eV": {"r²SCAN": -0.01, "PBEsol": -0.02, "RPBE": 0.0, "optB86b-vdW": -0.01}, "activation energy at a fixed concentration of vacancies, eV": {"r²SCAN": 1.96, "PBEsol": 1.95, "RPBE": 1.82, "optB86b-vdW": 1.94}, "r²SCAN binding energy of a pair 5.6 Å apart, eV": -0.01, "the path's highest hop that moves the guest": {"in which": "the guest moves 3.09 Å", "its top over the lowest pair, eV": {"r²SCAN": 1.31, "PBEsol": 1.37, "RPBE": 1.28, "optB86b-vdW": 1.34}}, "directions": "That barrier is for travel within the (0 0 1) plane or any equivalent. A vacancy that goes further than 5.8 Å from the guest wasn't tried, and might open more directions at that barrier.", "migration barrier in all three dimensions (an upper bound), eV": {"r²SCAN": 4.5, "PBEsol": 4.75, "RPBE": 4.27, "optB86b-vdW": 4.51}, "agreement": "r²SCAN, PBEsol, RPBE and optB86b-vdW put the migration barrier from 1.82 to 1.95 eV, a spread of 7% of r²SCAN's value."}, "rates": {"about": "Each is log₁₀ of a rate in s⁻¹, as ν exp(−E/kT) with that functional's energy. ν is 10 THz, the frequency in a sine-shaped well of the limiting hop's r²SCAN height, length and mass. That leaves out the entropy and the number of equivalent hops, which can add two or more decades, and an error of 0.1 eV is 0.75 decades at 400 °C.", "one pair's passages over the highest saddle": {"100 °C": {"r²SCAN": -13.4, "PBEsol": -13.0, "RPBE": -11.6, "optB86b-vdW": -13.0}, "400 °C": {"r²SCAN": -1.6, "PBEsol": -1.4, "RPBE": -0.6, "optB86b-vdW": -1.4}, "800 °C": {"r²SCAN": 3.8, "PBEsol": 3.9, "RPBE": 4.4, "optB86b-vdW": 4.0}}}, "the lowest form, in r²SCAN": {"form": "The guest is on a site of P, 0.02 Å from its centre. Empty site: P (5.6 Å from the guest).", "guest's nearest atoms' distances, Å": {"Mo": [2.54, 2.54, 2.54, 2.54, 2.54, 2.54], "P": [3.12, 3.13, 3.21, 3.21, 3.24, 3.24, 3.24, 3.24]}, "guest's Bader charge, e": -0.16, "guest's Bader volume, Å³": 13.1, "guest's moment, μB": 0.0, "relaxation volume, Å³": -3.4, "atoms around the guest (x y z from it, Å)": "Mo -1.69 0.95 -1.63; Mo -0.02 -1.94 1.64; Mo -0.02 -1.94 -1.64; Mo 1.68 0.97 1.64; Mo -1.69 0.95 1.64; Mo 1.68 0.97 -1.64; P -0.01 0.00 3.12; P -0.01 0.00 -3.13; P 1.58 -2.79 0.00; P -1.63 2.77 0.00; P 3.24 0.05 0.00; P 1.66 2.78 0.00; P -1.62 -2.81 0.00; P -3.24 0.01 0.00"}, "the highest saddle, in r²SCAN": {"on a hop in which": "an atom of P moves 1.69 Å", "that atom's nearest atoms' distances, Å": {"Mo": [2.3, 2.3, 2.38, 2.38, 2.92, 2.92], "P": [2.47]}, "guest's nearest atoms' distances, Å": {"Mo": [2.53, 2.53, 2.55, 2.55, 2.57, 2.57], "P": [3.08, 3.11, 3.11, 3.18, 3.25, 3.28]}, "guest's Bader charge, e": -0.19, "guest's Bader volume, Å³": 13.5, "guest's moment, μB": 0.0, "relaxation volume, Å³": -0.9, "atoms around the guest (x y z from it, Å)": "Mo 1.65 0.98 1.65; Mo 1.65 0.98 -1.65; Mo -0.08 -1.96 1.63; Mo -0.08 -1.96 -1.63; Mo -1.76 0.92 1.63; Mo -1.76 0.92 -1.63; P 1.41 2.73 0.00; P -0.06 -0.02 -3.11; P -0.06 -0.02 3.11; P 1.55 -2.78 0.00; P -1.74 2.74 0.00; P -1.68 -2.82 0.00; P -3.32 -0.03 0.00"}, "path": {"about": "Energies here are r²SCAN's with the quicker settings, over form A, which is the lowest with the final ones. These hops can be repeated without end, and each round advances the guest by 2.8 Å along [1 2 0] on average.", "forms": {"A": {"energy, eV": 0.0, "form": "The guest is on a site of P, 0.02 Å from its centre. Empty site: P (5.6 Å from the guest)."}, "B": {"energy, eV": 1.69, "form": "The guest is on a site of P, 0.08 Å from its centre. Empty or shared sites: P (3.2 Å from the guest), P (5.5 Å from the guest). An atom of P (3.8 Å from the guest) lies off the sites, 2.3 Å from an atom of P."}, "C": {"energy, eV": 0.1, "form": "The guest is on a site of P, 0.08 Å from its centre. Empty site: P (3.2 Å from the guest)."}, "D": {"energy, eV": 0.85, "form": "The guest is on a site of P, 0.23 Å from its centre. Empty or shared sites: P (3.4 Å from the guest), P (3.4 Å from the guest). An atom of P lies off the sites, 2.29 Å from the guest."}}, "hops": [{"from": "A", "to": "B", "in which": "an atom of P moves 1.7 Å", "top, eV": 1.87}, {"from": "B", "to": "C", "in which": "an atom of P moves 1.69 Å", "top, eV": 1.92}, {"from": "C", "to": "D", "in which": "an atom of P moves 1.71 Å", "top, eV": 1.37}, {"from": "D", "to": "C", "in which": "an atom of P moves 1.71 Å", "top, eV": 1.37}, {"from": "C", "to": "C", "in which": "the guest moves 3.09 Å", "top, eV": 1.24}, {"from": "C", "to": "B", "in which": "an atom of P moves 1.69 Å", "top, eV": 1.92}, {"from": "B", "to": "A", "in which": "an atom of P moves 1.7 Å", "top, eV": 1.87}]}, "run_times": ["r²SCAN relaxation of the perfect supercell, in our DFT code (128 atoms): 72 s on 16 vCPUs (AMD EPYC).", "r²SCAN single points at the full cutoff, on the fine mesh with a search for lower electronic states, and on the coarse mesh, in our DFT code (128 atoms): 1,116 s on 16 vCPUs (Intel Xeon).", "single points in PBEsol, RPBE, optB86b-vdW, in our DFT code, 2 runs (127 to 128 atoms): 131 to 181 s each on 8 vCPUs (AMD EPYC).", "relaxations of a reference crystal or molecule in each functional, in our DFT code, 8 runs (1 to 8 atoms): 5 to 62 s each on 8 vCPUs (AMD EPYC).", "a search for forms and paths with the learned potential PET-OMat-S 1.0, which only proposes structures (127 atoms): 808 s on 8 vCPUs (AMD EPYC).", "a stretch of the search for the lowest path, which is many r²SCAN relaxations and elastic bands, in our DFT code (127 atoms): 124 s on one H100.", "r²SCAN single points at the full cutoff, on the fine mesh with a search for lower electronic states, and on the coarse mesh, in our DFT code, 8 runs (127 to 128 atoms): 35 to 49 s each on one H100.", "single points in PBEsol, RPBE, optB86b-vdW, in our DFT code, 2 runs (127 to 128 atoms): 15 to 55 s each on one H100.", "a search for single sites' forms with the learned potential PET-OMat-S 1.0, which only proposes structures, 2 runs (127 to 128 atoms): 75 to 295 s each on 4 vCPUs (AMD EPYC).", "r²SCAN relaxations of one site, in our DFT code, 2 runs (127 to 128 atoms): 138 to 143 s each on 8 vCPUs (AMD EPYC, AMD EPYC 9755).", "r²SCAN single points at the full cutoff, on the fine mesh with a search for lower electronic states, and on the coarse mesh, in our DFT code (127 atoms): 394 s on 32 vCPUs (AMD EPYC)."]}